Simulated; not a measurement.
{"material": "amorphous Al₆₂Si₃₈ oxynitride with 43% N", "nominal_atomic_percent": {"Al": 25.93, "N": 25.02, "O": 33.16, "Si": 15.89}, "how_its_cells_were_made": "The learned potential PET-MAD-S 1.6 cooled 6 melts of about 98 atoms (starting temperature 3500 to 4100 K) at 77 to 91 K/ps, with its pressure corrected to DFT's, to 45% of their starting temperature, and then to 300 K in a few ps. VASP, in r²SCAN+rVV10 without spin, then relaxed each glass's atoms and volume at 0 K. Springs kept the hot anions from pairing. So fast a quench leaves more disorder than a real glass has, and the composition may really crystallise or unmix.", "cells": 6, "density": {"method": "The volume that VASP's r²SCAN+rVV10 gave after the learned potential's quench.", "known_error": "It was 4% from the measured density (root mean square) in 45 oxide glasses and dense films.", "g_per_cm3": 2.96}, "thermal_conductivity": {"method": "Calculated by the harmonic theory of Allen and Feldman, in r²SCAN+rVV10 without spin, by our plane-wave PAW DFT code. That relaxed each cell's atoms again at its volume, to 0.003 eV/Å, and found its force constants by perturbation theory, at 500 eV and Γ. They were interpolated to 4×4×4 wavevectors, with the long-ranged forces of the Born charges. A mode's diffusivity sums its couplings to the others by the heat flux, and we gave that sum's delta function a Gaussian's standard deviation of 1.6 to 1.7 meV, which is four spacings of the lower half of the modes. The modes have Bose–Einstein statistics, and the structure is frozen at every temperature. Anharmonicity, the long free paths of sound waves, any electrons' heat and a film's interfaces are left out.", "known_error": "It usually reads low, and it failed its check on films. For about 55 bulk oxide glasses at room temperature, it gave a median 0.8 of the measured value, and 0.65 to 1.1 for eight in ten. About a quarter of those were measured as diffusivities, which we multiplied by our own heat capacities. For 19 oxide and nitride films the median was 0.8 too, but that range was 0.5 to 1.6, and it predicted the changes between one laboratory's films no better than assuming none. In–Zn and In–Ga–Zn oxides read 0.45 to 0.75, and no oxide of Hf or Zr could be checked. Other temperatures are nearly unchecked, and the cold values can be much lower still, as Si₃N₄'s was at 100 K.", "numerical_tests": "In tests on three to fourteen oxide cells each, other k-points, a higher cutoff or HSE06 moved the value at 300 K by under 2%. Twice the atoms moved Al₂O₃'s by 2%, and SiO₂'s by −1 ± 8%. VASP's force constants, with our own sum, agreed within 3% in two cells.", "cautions": ["Some of these results are doubtful; see the notes after them."], "at_300_k_w_per_m_k": 1.3, "its_standard_error_over_the_cells": 0.01, "by_cell_at_300_k_w_per_m_k": {"1": 1.27, "2": 1.26, "3": 1.35, "4": 1.29, "5": 1.32, "6": 1.31}, "thermal_diffusivity_at_300_k_mm2_per_s": 0.588, "by_temperature_w_per_m_k": {"100 K": 0.503, "150 K": 0.796, "200 K": 1.02, "250 K": 1.18, "300 K": 1.3, "400 K": 1.46, "500 K": 1.55, "600 K": 1.61}, "notes_on_the_results": {"cautions": ["In cells 1, 2, 3 and 4, halving or doubling the Gaussian changes the value at 100 K by 11 to 13%."]}}, "minimum_thermal_conductivity": {"method": "Cahill and Pohl's formula, for comparison, with the speeds of sound from Voigt's averages of VASP's r²SCAN+rVV10 elastic constants. For those a learned potential proposed how the ions follow a strain.", "known_error": "For about 75 oxides and nitrides, the value at 300 K was a median 1.0 times the measured one, and 0.7 to 1.6 for eight in ten. Such cells' Young's moduli average about a fifth under the measured ones, so the speeds are probably a tenth low.", "longitudinal_and_transverse_speeds_km_per_s": [8.46, 4.74], "at_300_k_w_per_m_k": 1.4, "at_high_temperature_w_per_m_k": 2.0}, "thermodynamics": {"method": "Our harmonic sums over the same r²SCAN+rVV10 modes of our DFT code, at constant volume.", "known_error": "They weren't checked against measurements. They leave out anharmonicity, expansion, the glass transition and the configurational entropy.", "heat_capacity_j_per_g_k": {"100 K": 0.209, "150 K": 0.373, "200 K": 0.52, "250 K": 0.645, "300 K": 0.748, "400 K": 0.896, "500 K": 0.99, "600 K": 1.05}, "vibrational_entropy_at_300_k_j_per_k_and_mole_of_atoms": 12.3, "zero_point_energy_mev_per_atom": 98.9}, "vibrations": {"method": "Our sums over the same harmonic r²SCAN+rVV10 modes and Allen–Feldman diffusivities of our DFT code, with the cells pooled. A participation ratio is 1 where all atoms share a mode's energy equally.", "known_error": "They weren't checked against measurements. In four cells of various glasses, VASP's wavenumbers agreed within about 5 cm⁻¹ (root mean square). So small a cell describes the lowest band poorly, and overstates a localised mode's participation ratio.", "columns": ["per cent of the modes", "their mean diffusivity in mm²/s", "per cent of the conductivity at 300 K", "their mean participation ratio at Γ", "per cent of the infrared intensity at Γ, by the Born charges of every cell"], "by_wavenumber_per_cm": {"0 to 100": [2.0, 1.532, 8.4, 0.28, 0.3], "100 to 200": [9.7, 0.821, 21.3, 0.45, 1.6], "200 to 300": [13.7, 0.697, 23.7, 0.46, 3.0], "300 to 400": [13.9, 0.637, 19.7, 0.48, 6.0], "400 to 500": [11.4, 0.496, 10.9, 0.46, 7.8], "500 to 600": [10.6, 0.416, 7.2, 0.41, 8.8], "600 to 700": [9.6, 0.31, 4.0, 0.35, 14.7], "700 to 800": [8.6, 0.234, 2.1, 0.27, 17.0], "800 to 900": [7.6, 0.219, 1.4, 0.21, 17.7], "900 to 1000": [6.1, 0.222, 0.9, 0.16, 10.5], "1000 to 1100": [4.7, 0.2, 0.4, 0.1, 8.6], "1100 to 1200": [1.9, 0.175, 0.1, 0.06, 3.7], "1200 to 1300": [0.2, 0.071, 0.0, 0.02, 0.4]}}, "dielectric_response": {"method": "Perturbation theory in r²SCAN+rVV10 by our DFT code, on a shifted 2×2×2 mesh, with the ions' part from the harmonic modes at Γ. One soft mode can dominate that part in a cell, so these are medians over every cell.", "known_error": "These weren't themselves checked against measurements. In 356 oxide cells both constants were a median 2% above those of a method in VASP, whose static constant erred by about 25% against measured oxides. That one was 1.6 to 1.8 times too high for five of nine films with much La or Zr, and only 0.4 to 0.6 of the four highest measured constants, those of Nb₂O₅, SrTa₂O₆, LaLuO₃ and a bismuth borate.", "electronic_dielectric_constant": 3.26, "static_dielectric_constant": 8.51, "mean_born_charges_e": {"Al": 2.73, "N": -2.25, "O": -1.93, "Si": 3.11}}, "run_times": ["r²SCAN+rVV10 relaxation, perturbation theory with a field and Allen–Feldman sums in our DFT code, 6 runs (98 atoms): 308 to 393 s each on 16 vCPUs (AMD EPYC)."]}